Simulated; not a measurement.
{"formula": "Sc6SiS5", "space_group": "C2/m", "property": "electric field gradients and quadrupole couplings", "method": {"name": "r²SCAN", "program": "dft", "known_error": "In our tests on 74 crystals, 83 quadrupole couplings of various elements lay typically 10% from the measured ones, and within 25% four times in five, though small ones can be far off."}, "notes": ["The gradients are for atoms at rest. Vzz is the tensor's principal value of largest size. A coupling is the size of eQVzz/h, for the isotope's tabulated quadrupole moment Q (Stone, IAEA, INDC(NDS)-0833, 2021). A site's number counts its element's sites in the structure's order."], "caution": "Some of these results are doubtful; see the notes after them.", "structure": {"cell": {"a": 6.442, "b": 11.165, "c": 6.446, "beta": 109.47}, "sites": [["Sc", "4i", 0.2467, 0, 0.7549], ["Sc", "8j", 0.2464, 0.1638, 0.247], ["Si", "2a", 0, 0, 0], ["S", "2d", 0, 0.5, 0.5], ["S", "4g", 0, 0.3332, 0], ["S", "4h", 0, 0.1681, 0.5]], "relaxed_in": "r²SCAN", "starting_structure": "a calculated one from the Alexandria database"}, "values": {"sites": {"Sc1": {"Vzz_1e21_V_per_m2": -2.31, "asymmetry": 0.05, "Vzz_axis": "along its bonds to S and Si", "isotope": "45Sc", "quadrupole_coupling_size_MHz": 12.3, "highest_NQR_line_MHz": 2.63}, "Sc2": {"Vzz_1e21_V_per_m2": -2.3, "asymmetry": 0.03, "Vzz_axis": "along its bonds to S and Si", "isotope": "45Sc", "quadrupole_coupling_size_MHz": 12.2, "highest_NQR_line_MHz": 2.62}, "Si": {"Vzz_1e21_V_per_m2": 0.12, "asymmetry": 0.7}, "S1": {"Vzz_1e21_V_per_m2": 0.96, "asymmetry": 0.88, "isotope": "33S", "quadrupole_coupling_size_MHz": 1.61, "highest_NQR_line_MHz": 0.901}, "S2": {"Vzz_1e21_V_per_m2": 0.43, "asymmetry": 0.16, "isotope": "33S", "quadrupole_coupling_size_MHz": 0.724, "highest_NQR_line_MHz": 0.364}, "S3": {"Vzz_1e21_V_per_m2": -0.65, "asymmetry": 0.05, "isotope": "33S", "quadrupole_coupling_size_MHz": 1.09, "highest_NQR_line_MHz": 0.545}}}, "ground_state": {"method": "r²SCAN", "program": "dft", "energy_above_hull_meV_per_atom": 3, "magnetic_order": "none"}, "notes_on_the_results": {"notes": ["At Si, S1, S2 and S3, a coarser mesh of k-points may change the gradient by up to a quarter, or by 0.04 × 10²¹ V/m² where it is small.", "Where the asymmetry is near 1, Vzz's sign and axis say little."]}, "run_times": {"this_property": ["r²SCAN single point with electric field gradients, 2 runs (12 atoms): 13 s (8×8×8 k-mesh) and 22 s (10×10×10 k-mesh) on 16 vCPUs (AMD EPYC)."]}}